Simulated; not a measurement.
{"formula": "Mg2Cu", "space_group": "Fddd", "property": "relaxed structure and ground state", "method": {"name": "revPBE+D3", "program": "dft", "in_general": "The crystal is relaxed with density functional theory in a plane-wave PAW code, using revPBE+D3, with spin. That is revPBE, a GGA functional, with the D3(BJ) correction for dispersion forces. DFT starts from a learned potential's guess (PET-MAD or PET-OMat) where that lies near the starting structure, and from the starting structure too where the guess goes far. A few collinear magnetic orders are tried wherever a moment survives, and the relaxation keeps the starting symmetry unless such an order lowers it. All this is at 0 K, for perfectly ordered crystals, without zero-point energy, spin–orbit coupling or a Hubbard U."}, "structure": {"origin_choice": 2, "cell": {"a": 5.119, "b": 8.781, "c": 17.86}, "sites": [["Mg", "16f", 0.125, 0.2921, 0.125], ["Mg", "16g", 0.125, 0.125, 0.543], ["Cu", "16g", 0.125, 0.125, 0.2513]], "relaxed_in": "revPBE+D3", "starting_structure": "a measured one from the Crystallography Open Database", "before_relaxation": {"space_group": "Fddd", "origin_choice": 2, "cell": {"a": 5.284, "b": 9.07, "c": 18.25}, "sites": [["Mg", "16f", 0.125, 0.286, 0.125], ["Mg", "16g", 0.125, 0.125, 0.536], ["Cu", "16g", 0.125, 0.125, 0.253]]}}, "values": {"volume_Å3_per_atom": 16.73, "density_g_per_cm3": 3.71, "formation_energy_eV_per_atom": -0.073, "band_gap_eV": 0.0, "magnetic_order": "none"}, "measured": ["Measured at an unlisted temperature: a = 5.284 Å, b = 9.070 Å and c = 18.250 Å (Zeitschrift für Metallkunde 42, 321, 1951; COD 1525235). The relaxed volume is 8.2% smaller. In the measured cell, the relaxed fractional coordinates put every atom within 0.13 Å of its measured place."], "notes_on_the_results": {"notes": ["Relaxed Mg₂Cu: space group Fddd, 12 atoms in the primitive cell, 16.73 Å³ per atom, 3.71 g/cm³", "Neighbours: Mg1 has 4 Cu (2 at 2.65 and 2 at 2.69 Å) and 11 Mg at 2.94 to 3.34 Å. Mg2 has 4 Cu (2 at 2.65 and 2 at 2.68 Å) and 11 Mg at 2.93 to 3.34 Å. Cu has 2 Cu at 2.54 Å and 8 Mg (4 at 2.65, 2 at 2.68 and 2 at 2.69 Å).", "Formation energy: −0.073 eV per atom, from hcp Mg (space group P6_3/mmc) and fcc Cu (space group Fm-3m).", "Magnetism: no moments. No lower state came from starting with parallel spins.", "Band gap (revPBE+D3): none, so it is a metal. Its electrons could fill whole bands, but these overlap the next by at least 1.49 eV. The density of states at the Fermi level, averaged over about 0.1 eV, is 0.30 per eV per atom."]}, "run_times": {"this_calculation": ["revPBE+D3 single point, 5 runs (12 atoms): from 9 s (48 k-points, spin-polarised) to 38 s (448 k-points) on 4 vCPUs, summing to 1.9 min.", "revPBE+D3 relaxation, 2 runs (12 atoms): 7 s (192 k-points, 6 steps) and 7 s (448 k-points, 4 steps) on 16 vCPUs (AMD EPYC).", "revPBE+D3 single point with band energies (12 atoms, 256 k-points, bands at 192 k-points): 15 s on 16 vCPUs (Intel Xeon).", "s-dftd3, D3 dispersion energies at several volumes (12 atoms): 1 s on 4 vCPUs (AMD EPYC).", "Together these used 15 vCPU-minutes."]}}